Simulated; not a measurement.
{"formula": "CuAu4Zn3", "space_group": "I4/mmm", "property": "relaxed structure and formation energy", "method": {"name": "r²SCAN", "program": "dft", "known_error": "On alloys and other crystals with few anions or none in our tests, it missed measured formation enthalpies by 0.05 eV per atom and volumes by 1.5% on average. Its competing phases and elements may have used any of our builds. Put on one zero, their energies agreed within 0.13 meV per atom in nine of ten, but about one magnetic run in fifty ended in another state."}, "notes": ["A learned potential took the relaxation's first steps, and DFT finished it. No distortion of lower symmetry was looked for, except any that an order of spins or orbitals brings, so the crystal may be unstable against one.", "The values with spin–orbit coupling rest on a further run, with no atom moved. All the others leave it out.", "The hull is built from a list of measured and predicted phases of these elements, in the same method. Most of those were relaxed by a learned potential and then loosely by DFT, which in a few left the potential's cell as it was.", "In our tests the cohesive energies of 22 transition metals missed by 0.4 eV per atom on average, and a compound carries its elements' errors in proportion.", "The states at the Fermi level are averaged over about 0.1 eV.", "A label such as Zn1 counts that element's sites, in the structure's order.", "The formation energy is relative to fcc Cu, fcc Au and hcp Zn.", "Our list of phases has no other structure of this formula, so none was compared."], "values": {"formation_energy_eV_per_atom": -0.188, "energy_above_hull_meV_per_atom": 4, "cohesive_energy_eV_per_atom": 2.94, "band_gap_eV": 0.0, "states_at_fermi_level_per_eV_per_atom": 0.26, "unenhanced_sommerfeld_coefficient_mJ_per_K2_per_mol_of_atoms": 0.61, "density_g_per_cm3": 14.19, "volume_Å3_per_atom": 15.32, "magnetic_order": "none", "formation_energy_with_spin_orbit_eV_per_atom": -0.196, "band_gap_with_spin_orbit_eV": 0.0, "states_at_fermi_level_with_spin_orbit_per_eV_per_atom": 0.27, "dimensions_of_bonding": 3, "is_polar": false, "nearest_neighbours_Å": {"Au–Zn": 2.7, "Cu–Au": 2.71}, "neighbours": {"Cu": "8 Au at 2.71 Å and 6 Zn (2 at 2.99 and 4 at 3.18 Å)", "Au": "6 Zn (2 at 2.70, 2 at 2.71 and 2 at 2.74 Å), 2 Cu at 2.71 Å and 6 Au (1 at 3.01, 1 at 3.05 and 4 at 3.18 Å)", "Zn1": "8 Au at 2.71 Å, 2 Zn at 3.07 Å and 4 Cu at 3.18 Å", "Zn2": "8 Au (4 at 2.70 and 4 at 2.74 Å), 1 Cu at 2.99 Å and 5 Zn (1 at 3.07 and 4 at 3.18 Å)"}, "lowest_mixture_of_other_formulas": [{"formula": "CuAu2Zn", "space_group": "Fm-3m", "share_of_atoms": 0.5, "formation_energy_eV_per_atom": -0.153, "structure_is_from": "the Materials Project"}, {"formula": "AuZn", "space_group": "P2_13", "share_of_atoms": 0.5, "formation_energy_eV_per_atom": -0.232, "structure_is_by_analogy": true}], "energy_above_that_mixture_meV_per_atom": 4}, "structure": {"cell": {"a": 4.499, "c": 12.111}, "sites": [["Cu", "2a", 0, 0, 0], ["Au", "8g", 0, 0.5, 0.1241], ["Zn", "2b", 0, 0, 0.5], ["Zn", "4e", 0, 0, 0.2468]], "relaxed_in": "r²SCAN", "before_relaxation": {"source": "a calculated one from the Alexandria database", "space_group": "I4/mmm", "cell": {"a": 4.358, "c": 13.449}, "sites": [["Cu", "2a", 0, 0, 0], ["Au", "8g", 0, 0.5, 0.1241], ["Zn", "2b", 0, 0, 0.5], ["Zn", "4e", 0, 0, 0.2478]]}}, "notes_on_the_results": {"notes": ["The AuZn in the mixture lies 10 meV per atom below a measured form, which is in space group Pm-3m (COD 1510322).", "No lower state came from starting with parallel spins."]}, "run_times": {"relaxation_and_ground_state": ["The learned potential PET-MAD, first guess at the structure, which DFT may not use (8 atoms): 8 s on 4 vCPUs (AMD EPYC).", "r²SCAN single point, 5 runs (8 atoms): from 6 s (256 k-points, spin-polarised, light settings) to 15 s (800 k-points) on 4 vCPUs (AMD EPYC), summing to 47 s.", "r²SCAN relaxation (8 atoms, 288 k-points, 7 steps): 20 s on 4 vCPUs (AMD EPYC).", "r²SCAN relaxation (8 atoms, 800 k-points, 10 steps): 24 s on 16 vCPUs (AMD EPYC).", "r²SCAN single point with band energies (8 atoms, 400 k-points, bands at 172 k-points): 24 s on 4 vCPUs (AMD EPYC).", "r²SCAN single point with density of states (8 atoms, 147 k-points, 1,176-point k-mesh for the density of states): 15 s on 4 vCPUs (AMD EPYC).", "r²SCAN+SOC single point with density of states (8 atoms, 147 k-points, 1,176-point k-mesh for the density of states): 21 s on 16 vCPUs (AMD EPYC).", "Together these used 20 vCPU-minutes."]}}